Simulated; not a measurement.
{"material": "amorphous Ga₂₉Sb₁₈Se₂₉S₂₄", "nominal_atomic_percent": {"Ga": 29.0, "S": 24.0, "Sb": 18.0, "Se": 29.0}, "how_its_cells_were_made": "A learned potential (a NEP) cooled 6 melts of about 100 atoms (starting temperature 1200 K) at 0.7 K/ps, under 0.3 GPa, and another, PET-MAD, annealed them. VASP, in r²SCAN+rVV10 without spin, then relaxed each glass's atoms and volume at 0 K. The melts were cooled under a load, which was chosen to bring six trial glasses near their measured densities. So fast a quench leaves more disorder than a real glass has, and the composition may really crystallise or unmix.", "cells": 6, "density": {"method": "The volume that VASP's r²SCAN+rVV10 gave after the learned potential's quench.", "known_error": "It was about 4% under the measured density in 32 chalcogenide glasses and films.", "g_per_cm3": 4.61}, "thermal_conductivity": {"method": "Calculated by the harmonic theory of Allen and Feldman, in r²SCAN+rVV10 without spin, by our plane-wave PAW DFT code. That relaxed each cell's atoms again at its volume, to 0.003 eV/Å, and found its force constants by perturbation theory, at 420 eV and Γ. They were interpolated to 4×4×4 wavevectors, with the long-ranged forces of the Born charges. A mode's diffusivity sums its couplings to the others by the heat flux, and we gave that sum's delta function a Gaussian's standard deviation of 0.46 to 0.51 meV, which is four spacings of the lower half of the modes. The modes have Bose–Einstein statistics, and the structure is frozen at every temperature. Anharmonicity, the long free paths of sound waves, any electrons' heat and a film's interfaces are left out.", "known_error": "It usually reads low, and it failed its check on changes. For about 35 chalcogenide glasses and films at room temperature, it gave a median of about 0.75 of the measured value, and 0.6 to 1.15 for eight in ten. Most bulk selenides read about 0.7, as did Ge₂Sb₂Te₅, the best-measured film, while one laboratory's films and two Te-rich glasses mostly read high. It followed the changes among bulk Ge–Ga–Se glasses, but among like tellurides it did worse than assuming none. Other temperatures are unchecked, and many such glasses soften or crystallise below 600 K.", "numerical_tests": "In tests on about ten chalcogenide cells, another k-point moved the value at 300 K by up to 4%, and the recommended 500 eV by about 1% at most. Leaving out the Born charges' forces lowered it by 2 to 6%. VASP's force constants, with our own sum, gave 7% more in one cell. Twice the atoms moved GeSe₂'s by −1 ± 3%.", "at_300_k_w_per_m_k": 0.206, "its_standard_error_over_the_cells": 0.004, "by_cell_at_300_k_w_per_m_k": {"1": 0.21, "2": 0.2, "3": 0.205, "4": 0.203, "5": 0.223, "6": 0.195}, "thermal_diffusivity_at_300_k_mm2_per_s": 0.14, "by_temperature_w_per_m_k": {"100 K": 0.175, "150 K": 0.192, "200 K": 0.199, "250 K": 0.203, "300 K": 0.206, "400 K": 0.208, "500 K": 0.209, "600 K": 0.21}}, "minimum_thermal_conductivity": {"method": "Cahill and Pohl's formula, for comparison, with the speeds of sound from Voigt's averages of VASP's r²SCAN+rVV10 elastic constants. For those a learned potential proposed how the ions follow a strain.", "known_error": "It reads high. For about 35 chalcogenides, the value at 300 K was a median 1.3 times the measured one, and 1.1 to 2.1 for eight in ten. Such cells' Young's moduli average about 14% under the measured ones, so the speeds are probably a little low.", "longitudinal_and_transverse_speeds_km_per_s": [3.18, 1.77], "at_300_k_w_per_m_k": 0.41, "at_high_temperature_w_per_m_k": 0.42}, "thermodynamics": {"method": "Our harmonic sums over the same r²SCAN+rVV10 modes of our DFT code, at constant volume.", "known_error": "They weren't checked against measurements. They leave out anharmonicity, expansion, the glass transition and the configurational entropy.", "heat_capacity_j_per_g_k": {"100 K": 0.219, "150 K": 0.27, "200 K": 0.296, "250 K": 0.311, "300 K": 0.32, "400 K": 0.33, "500 K": 0.334, "600 K": 0.337}, "vibrational_entropy_at_300_k_j_per_k_and_mole_of_atoms": 36.8, "zero_point_energy_mev_per_atom": 31.0}, "vibrations": {"method": "Our sums over the same harmonic r²SCAN+rVV10 modes and Allen–Feldman diffusivities of our DFT code, with the cells pooled. A participation ratio is 1 where all atoms share a mode's energy equally.", "known_error": "They weren't checked against measurements. In four cells of various glasses, VASP's wavenumbers agreed within about 5 cm⁻¹ (root mean square). So small a cell describes the lowest band poorly, and overstates a localised mode's participation ratio.", "columns": ["per cent of the modes", "their mean diffusivity in mm²/s", "per cent of the conductivity at 300 K", "their mean participation ratio at Γ", "per cent of the infrared intensity at Γ, by the Born charges of every cell"], "by_wavenumber_per_cm": {"0 to 50": [9.5, 0.399, 29.1, 0.34, 1.7], "50 to 100": [24.7, 0.215, 40.3, 0.44, 6.7], "100 to 150": [16.7, 0.122, 15.2, 0.33, 9.4], "150 to 200": [12.8, 0.049, 4.6, 0.17, 11.6], "200 to 250": [12.9, 0.052, 4.7, 0.18, 17.6], "250 to 300": [10.4, 0.045, 3.1, 0.14, 20.3], "300 to 350": [8.1, 0.048, 2.5, 0.09, 22.3], "350 to 400": [4.2, 0.024, 0.6, 0.05, 9.2], "400 to 450": [0.6, 0.008, 0.0, 0.04, 1.3]}}, "dielectric_response": {"method": "Perturbation theory in r²SCAN+rVV10 by our DFT code, on one shifted k-point, with the ions' part from the harmonic modes at Γ. One soft mode can dominate that part in a cell, so these are medians over every cell.", "known_error": "These weren't checked against measurements, and defect levels in a quenched cell's gap can inflate them. In 99 chalcogenide cells the electronic constant was a median 6% above that of a method in VASP, and the static one 9%. In cells 1, 2, 3, 4 and 5, the program warned that the k-points may be too few for this response.", "electronic_dielectric_constant": 9.21, "static_dielectric_constant": 17.6, "mean_born_charges_e": {"Ga": 2.65, "S": -2.19, "Sb": 1.67, "Se": -1.88}}, "run_times": ["r²SCAN+rVV10 relaxation, perturbation theory with a field and Allen–Feldman sums in our DFT code, 6 runs (97 to 103 atoms): 2,418 to 3,322 s each on 16 vCPUs (AMD EPYC)."]}